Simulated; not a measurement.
{"material": "amorphous Zr₀.₇Al₀.₃O₁.₈₅ on monolayer WS₂", "family": "amorphous insulators on monolayer channels", "design": {"channel": "WS2", "host": "Zr", "guest": "Al", "share": 0.3, "nitrogen": 0}, "what": "one cell of amorphous Zr₀.₇Al₀.₃O₁.₈₅", "formula": "Al12Zr28O74", "method": "Quenched from the melt with the learned potential PET-MAD, which also gave the vibrations, and relaxed with its cell in r²SCAN (our DFT code). The gap with vibrations is from one snapshot, so its difference from the gap at rest is noisy. A gap is at Γ. It passes over one filled level for every 20 anions, and up to as many empty ones that are spread over fewer than ten atoms. The optical permittivity is from r²SCAN in VASP.", "check_against_measurements": {"summary": "This method failed its check, against 20 barriers for holes by photoemission on MoS₂ and WS₂ of one or more layers. A change of insulator was 1.31 eV off (root mean square), where 0.5 was allowed and predicting no change gives 1.28. The values were 1.0 eV off, and the worst, one each of TiO₂ and ZnO, 2.5 eV. Three changes of channel on silica were 0.95 eV off, against 0.57. Six conduction edges by internal photoemission were from 0.4 eV too low to 1.4 eV too high. These figures are from before hydrogen was tethered to the anions in the melt. The channel's gap, which the barrier for electrons subtracts, is unchecked, as are the density, the permittivity and the bonds.", "properties": {}}, "caveats": ["By our own rule, a cell is partly crystallised if its cations' strongest Bragg peak is over half a perfect crystal's. Glassy ones have 0.15 to 0.4 of it, and some lie between.", "The hybrid's gaps of these glasses can miss those of real films by about 2 eV either way. Silica's is 9.9 eV against a measured 8.9 (Afanas'ev and Stesmans, 2000)."], "quench_ps": 13.8, "partly_crystallised": false, "density_g_cm3": 4.796, "optical_permittivity_zz": 4.139, "gap_ev": {"r2scan": 4.426, "hse06": 5.537, "dielectric_dependent_pbe0": 6.225, "dielectric_dependent_pbe0_with_vibrations": 6.035}, "cations": {"Al": {"anions_around": 4.667, "median_bond_angstrom": 1.81}, "Zr": {"anions_around": 6.679, "median_bond_angstrom": 2.153}}, "largest_force_left_ev_angstrom": 0.03, "structure_from_learned_potential": {"lattice_angstrom": [[11.205, 0.0, 0.0], [0.0, 11.205, 0.0], [0.0, 0.0, 11.205]], "sites_fractional": [["O", 0.1973, 0.613, 0.7325], ["O", 0.9949, 0.917, 0.779], ["O", 0.2626, 0.8573, 0.7538], ["O", 0.3784, 0.3373, 0.0335], ["Zr", 0.7141, 0.7232, 0.8539], ["Zr", 0.8336, 0.3214, 0.0501], ["Al", 0.8951, 0.5436, 0.7518], ["Zr", 0.6986, 0.5931, 0.5856], ["O", 0.3391, 0.722, 0.5472], ["O", 0.5976, 0.8835, 0.7991], ["O", 0.1905, 0.187, 0.4385], ["Zr", 0.1054, 0.7558, 0.8087], ["O", 0.9206, 0.3975, 0.3783], ["O", 0.4222, 0.226, 0.4828], ["O", 0.4274, 0.4825, 0.3638], ["Zr", 0.0944, 0.2975, 0.3429], ["Al", 0.4658, 0.9119, 0.4175], ["O", 0.2389, 0.0368, 0.214], ["O", 0.476, 0.1772, 0.1851], ["Al", 0.4708, 0.7722, 0.9504], ["O", 0.3825, 0.703, 0.0587], ["Zr", 0.554, 0.0324, 0.8979], ["O", 0.9557, 0.1916, 0.9864], ["Zr", 0.7955, 0.2913, 0.4582], ["O", 0.3066, 0.9748, 0.4198], ["O", 0.0301, 0.9827, 0.5396], ["Zr", 0.3489, 0.1407, 0.3227], ["O", 0.7954, 0.9851, 0.5869], ["O", 0.2356, 0.0483, 0.6335], ["O", 0.2611, 0.2774, 0.2401], ["O", 0.158, 0.0687, 0.9561], ["O", 0.2057, 0.5006, 0.0716], ["O", 0.7424, 0.1091, 0.8545], ["Zr", 0.3235, 0.4365, 0.1899], ["O", 0.452, 0.9547, 0.5785], ["O", 0.0149, 0.4599, 0.8027], ["O", 0.4156, 0.9194, 0.9524], ["O", 0.3463, 0.4624, 0.7966], ["O", 0.2526, 0.2608, 0.6939], ["Zr", 0.9179, 0.8395, 0.629], ["Zr", 0.8824, 0.0165, 0.4163], ["Zr", 0.0924, 0.1511, 0.596], ["O", 0.3011, 0.4873, 0.5643], ["Zr", 0.6349, 0.0866, 0.2249], ["O", 0.051, 0.6195, 0.4331], ["O", 0.687, 0.2469, 0.1329], ["O", 0.1814, 0.4567, 0.3326], ["O", 0.7606, 0.2879, 0.6286], ["Zr", 0.3784, 0.6223, 0.7013], ["O", 0.7377, 0.5565, 0.7723], ["Zr", 0.3685, 0.2982, 0.8621], ["Zr", 0.8988, 0.0274, 0.885], ["Zr", 0.4015, 0.1293, 0.6427], ["O", 0.7754, 0.482, 0.1728], ["O", 0.9233, 0.699, 0.7629], ["O", 0.6167, 0.7672, 0.0083], ["O", 0.5773, 0.0923, 0.7075], ["Zr", 0.2279, 0.8776, 0.5701], ["Al", 0.4369, 0.7123, 0.2063], ["O", 0.7561, 0.3538, 0.9025], ["Zr", 0.1753, 0.4274, 0.7062], ["Zr", 0.6338, 0.5111, 0.2787], ["O", 0.7294, 0.9246, 0.2657], ["Al", 0.5283, 0.2888, 0.0839], ["O", 0.6053, 0.8384, 0.4552], ["O", 0.5423, 0.2273, 0.9296], ["O", 0.9575, 0.4548, 0.0473], ["Zr", 0.2411, 0.6062, 0.4217], ["O", 0.1806, 0.7914, 0.3954], ["O", 0.028, 0.6432, 0.1783], ["O", 0.1437, 0.8371, 0.1846], ["Zr", 0.7678, 0.8489, 0.0868], ["Al", 0.7203, 0.7775, 0.3501], ["O", 0.7968, 0.8783, 0.8982], ["O", 0.7222, 0.6264, 0.4142], ["Al", 0.2521, 0.8944, 0.2895], ["O", 0.9922, 0.9576, 0.2898], ["O", 0.5293, 0.5452, 0.6117], ["O", 0.8227, 0.678, 0.0016], ["O", 0.1672, 0.3345, 0.8992], ["Zr", 0.0709, 0.0438, 0.1375], ["Al", 0.0878, 0.1993, 0.8955], ["Zr", 0.6278, 0.9251, 0.6272], ["Al", 0.9832, 0.4919, 0.4869], ["Al", 0.2723, 0.9604, 0.8884], ["Zr", 0.1879, 0.6924, 0.0798], ["O", 0.5214, 0.4312, 0.1629], ["O", 0.6444, 0.4007, 0.4351], ["O", 0.1873, 0.833, 0.9561], ["O", 0.0844, 0.7757, 0.6163], ["Al", 0.0886, 0.4714, 0.9601], ["O", 0.8723, 0.5218, 0.593], ["O", 0.7524, 0.1455, 0.3622], ["Zr", 0.6682, 0.2571, 0.7759], ["O", 0.729, 0.7606, 0.6524], ["O", 0.4935, 0.684, 0.8225], ["O", 0.6412, 0.0013, 0.0614], ["O", 0.83, 0.7305, 0.225], ["O", 0.493, 0.2992, 0.7049], ["Al", 0.8854, 0.5912, 0.1195], ["O", 0.3718, 0.0985, 0.8319], ["O", 0.5835, 0.6814, 0.2466], ["O", 0.5156, 0.0463, 0.3531], ["O", 0.0222, 0.1956, 0.2133], ["Zr", 0.4599, 0.4002, 0.5154], ["O", 0.087, 0.6316, 0.9417], ["O", 0.3034, 0.6319, 0.2482], ["Zr", 0.0091, 0.7642, 0.3108], ["O", 0.872, 0.8196, 0.439], ["O", 0.9203, 0.9639, 0.0605], ["O", 0.4056, 0.8437, 0.28], ["O", 0.0765, 0.3828, 0.5574], ["O", 0.9523, 0.1841, 0.47], ["O", 0.016, 0.1588, 0.7623]]}, "structure_after_r2scan": {"lattice_angstrom": [[10.961, 0.031, 0.023], [0.031, 11.396, -0.082], [0.023, -0.082, 11.259]], "sites_fractional": [["O", 0.1968, 0.6118, 0.7288], ["O", 0.9958, 0.9166, 0.7768], ["O", 0.2633, 0.8589, 0.7546], ["O", 0.375, 0.3328, 0.0353], ["Zr", 0.7141, 0.7259, 0.8551], ["Zr", 0.8345, 0.3246, 0.0519], ["Al", 0.8961, 0.5471, 0.7513], ["Zr", 0.6992, 0.5967, 0.5862], ["O", 0.3444, 0.7184, 0.55], ["O", 0.5949, 0.8859, 0.8009], ["O", 0.1915, 0.1862, 0.4424], ["Zr", 0.106, 0.7551, 0.8073], ["O", 0.9182, 0.3972, 0.3785], ["O", 0.4255, 0.2248, 0.4836], ["O", 0.4295, 0.4853, 0.3675], ["Zr", 0.0958, 0.2994, 0.3504], ["Al", 0.4675, 0.9135, 0.4129], ["O", 0.2369, 0.0349, 0.2135], ["O", 0.476, 0.1779, 0.1865], ["Al", 0.4677, 0.779, 0.948], ["O", 0.3817, 0.7077, 0.0559], ["Zr", 0.5527, 0.0349, 0.8985], ["O", 0.9561, 0.191, 0.9927], ["Zr", 0.7962, 0.2889, 0.4584], ["O", 0.3037, 0.9747, 0.4175], ["O", 0.0289, 0.981, 0.5405], ["Zr", 0.3471, 0.1395, 0.3239], ["O", 0.7929, 0.9834, 0.586], ["O", 0.2359, 0.0455, 0.6347], ["O", 0.2594, 0.2763, 0.2438], ["O", 0.152, 0.0667, 0.9552], ["O", 0.2078, 0.5014, 0.0693], ["O", 0.7454, 0.1058, 0.8528], ["Zr", 0.321, 0.4347, 0.1902], ["O", 0.4496, 0.9559, 0.5748], ["O", 0.0159, 0.4606, 0.7996], ["O", 0.4123, 0.9243, 0.9542], ["O", 0.346, 0.46, 0.7963], ["O", 0.2489, 0.2601, 0.6907], ["Zr", 0.9192, 0.8403, 0.6273], ["Zr", 0.8808, 0.0144, 0.4169], ["Zr", 0.0907, 0.1457, 0.5989], ["O", 0.302, 0.4864, 0.5633], ["Zr", 0.6366, 0.0874, 0.2232], ["O", 0.0511, 0.6211, 0.4296], ["O", 0.6888, 0.2476, 0.1341], ["O", 0.1822, 0.4577, 0.3339], ["O", 0.76, 0.2882, 0.628], ["Zr", 0.3804, 0.6178, 0.7021], ["O", 0.7369, 0.5613, 0.7736], ["Zr", 0.3677, 0.2985, 0.8628], ["Zr", 0.9023, 0.0246, 0.8886], ["Zr", 0.401, 0.1308, 0.6427], ["O", 0.7737, 0.4844, 0.1725], ["O", 0.9239, 0.7003, 0.7617], ["O", 0.6144, 0.7728, 0.0094], ["O", 0.5771, 0.0903, 0.7074], ["Zr", 0.2335, 0.8759, 0.5696], ["Al", 0.4383, 0.7133, 0.2021], ["O", 0.7584, 0.3504, 0.9022], ["Zr", 0.1754, 0.4269, 0.7], ["Zr", 0.631, 0.5113, 0.2821], ["O", 0.728, 0.9238, 0.2649], ["Al", 0.5279, 0.2868, 0.0857], ["O", 0.6057, 0.8385, 0.4536], ["O", 0.5433, 0.2267, 0.9307], ["O", 0.9565, 0.4583, 0.0432], ["Zr", 0.248, 0.6066, 0.4195], ["O", 0.1857, 0.7893, 0.3957], ["O", 0.0283, 0.641, 0.1773], ["O", 0.1454, 0.8307, 0.1859], ["Zr", 0.7687, 0.85, 0.0876], ["Al", 0.7201, 0.7757, 0.3489], ["O", 0.7998, 0.8779, 0.9012], ["O", 0.7226, 0.6266, 0.4152], ["Al", 0.2506, 0.8942, 0.2883], ["O", 0.9963, 0.9598, 0.2917], ["O", 0.5317, 0.5382, 0.6149], ["O", 0.8228, 0.6803, 0.0023], ["O", 0.166, 0.332, 0.9002], ["Zr", 0.0657, 0.0531, 0.142], ["Al", 0.0864, 0.1993, 0.897], ["Zr", 0.625, 0.9235, 0.6286], ["Al", 0.9819, 0.4961, 0.4821], ["Al", 0.2668, 0.9601, 0.8895], ["Zr", 0.1875, 0.691, 0.0771], ["O", 0.5198, 0.4279, 0.1646], ["O", 0.6451, 0.4005, 0.4347], ["O", 0.1823, 0.833, 0.9557], ["O", 0.0877, 0.7758, 0.6147], ["Al", 0.0905, 0.4723, 0.9567], ["O", 0.8739, 0.5258, 0.5934], ["O", 0.7525, 0.1439, 0.3626], ["Zr", 0.6717, 0.2528, 0.7765], ["O", 0.727, 0.762, 0.6526], ["O", 0.4938, 0.687, 0.8226], ["O", 0.6421, 0.004, 0.0598], ["O", 0.8296, 0.7308, 0.2247], ["O", 0.4939, 0.2958, 0.7068], ["Al", 0.883, 0.5923, 0.1184], ["O", 0.3689, 0.1012, 0.8318], ["O", 0.5849, 0.679, 0.247], ["O", 0.5147, 0.045, 0.3498], ["O", 0.0155, 0.2008, 0.221], ["Zr", 0.463, 0.3965, 0.5147], ["O", 0.0899, 0.6299, 0.9373], ["O", 0.3079, 0.6285, 0.2454], ["Zr", 0.0114, 0.7621, 0.3096], ["O", 0.8725, 0.8203, 0.4364], ["O", 0.9192, 0.9674, 0.0651], ["O", 0.4069, 0.8428, 0.2776], ["O", 0.0768, 0.3875, 0.5502], ["O", 0.9523, 0.1825, 0.4735], ["O", 0.0137, 0.1566, 0.7652]]}, "run_times": ["r²SCAN and HSE06 on the channel in our DFT code, 2 runs (3 to 12 atoms): 22 to 28 s each on 16 vCPUs (AMD EPYC, Intel Xeon).", "melt, quench and vibrations of the glass with PET-MAD, 6 runs (114 atoms): 1,701 to 1,749 s each on 4 vCPUs (AMD EPYC).", "r²SCAN relaxation of the glass in our DFT code, 6 runs (114 atoms): 88 to 669 s each on 16 vCPUs (AMD EPYC).", "levels of the glass in our DFT code, once with HSE06 and twice with dielectric-dependent PBE0, 6 runs (114 atoms): 209 to 320 s each on 16 vCPUs (AMD EPYC).", "melt and quench of the film with PET-MAD, 16 runs (126 atoms): 695 to 2,047 s each on 4 vCPUs (AMD EPYC, Intel Xeon).", "relaxation of the sheet on the film with PET-MAD and D3, 16 runs (162 atoms): 401 to 667 s each on 4 vCPUs (AMD EPYC).", "r²SCAN+rVV10 relaxation of the stack in our DFT code, 16 runs (162 atoms): 51 to 120 s each on 16 vCPUs (AMD EPYC, Intel Xeon)."]}